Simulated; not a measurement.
{"formula": "K2Ta3Cl9", "space_group": "C2/m", "property": "spin–orbit splittings at the band edges", "method": {"name": "r²SCAN with spin–orbit coupling", "program": "dft", "known_error": "In our tests on 11 semiconductors with no atom heavier than tellurium, r²SCAN's split-off energies were typically 5% under the measured ones (in Carrier and Wei, arXiv:cond-mat/0403409), while its gaps are usually too narrow, and its spin splittings have had only one test against measurement (Sakano et al., arXiv:1205.3005)."}, "notes": ["The bands, and so the gap, were made self-consistent with spin–orbit coupling, with no atom moved.", "The crystal has an inversion, which with time reversal keeps every level twofold, so no band's spins are split.", "Coordinates of k are in the reciprocal axes of the conventional cell.", "The remaining notes are on the crystal's structure and ground state.", "The gap of a halide in r²SCAN+rVV10 is typically 25 to 35% too narrow, by our tests."], "values": {"r²SCAN_gap_without_the_coupling_eV": 1.45, "r²SCAN_gap_with_the_coupling_eV": 1.35, "valence_top_at": "zone-boundary point k = (0, 0, 0.5)", "conduction_bottom_at": "Γ", "valence_spin_splitting_meV": 0, "valence_spin_splitting_coefficient_α_eV_Å": 0, "conduction_spin_splitting_meV": 0, "conduction_spin_splitting_coefficient_α_eV_Å": 0}, "structure": {"cell": {"a": 10.077, "b": 16.228, "c": 9.381, "beta": 115.63}, "sites": [["K", "8j", 0.1031, 0.1606, 0.3206], ["Ta", "4i", 0.3853, 0, 0.1341], ["Ta", "8j", 0.1359, 0.4115, 0.1417], ["Cl", "4g", 0, 0.2874, 0], ["Cl", "4i", 0.1717, 0, 0.6622], ["Cl", "4i", 0.2389, 0, 0.2992], ["Cl", "8j", 0.0257, 0.3934, 0.3274], ["Cl", "8j", 0.1905, 0.2017, 0.6752], ["Cl", "8j", 0.2003, 0.107, 0.9905]], "relaxed_in": "r²SCAN+rVV10", "starting_structure": "a measured one from the Crystallography Open Database"}, "ground_state": {"method": "r²SCAN+rVV10", "program": "dft", "energy_above_hull_meV_per_atom": 0, "magnetic_order": "none"}, "notes_on_the_results": {"notes": ["Without the coupling, neither edge is a threefold level that lies clear of the other bands, so no split-off energy is given."]}, "run_times": {"this_property": ["r²SCAN single point (28 atoms, 20 k-points): 19 s on 4 vCPUs (AMD EPYC).", "r²SCAN single point (28 atoms, 4×4×4 k-mesh): 19 s on 16 vCPUs (AMD EPYC).", "r²SCAN single point with band energies, 2 runs (28 atoms, 20 k-points): 12 s (bands at 10 k-points) and 29 s (bands at 58 k-points) on 16 vCPUs (AMD EPYC).", "r²SCAN+SOC single point with band energies (28 atoms, 20 k-points, with a search for the band edges over many further k-points): 41 s on 16 vCPUs (AMD EPYC).", "Together these used 28 vCPU-minutes."]}}